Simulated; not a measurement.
{"formula": "TlLuTe2", "space_group": "R-3m", "property": "point defect", "of": {"defect": "Tl on Lu's site"}, "method": {"name": "r²SCAN+rVV10 supercell at one k-point, searched from several starting structures in PBEsol, corrected for its size, and set against HSE06's band edges", "program": "VASP 6.6.1, with our DFT code for the band edges and the permittivity, and pydefect 0.10.1 for the correction"}, "notes": ["Charges from +2 to −2 were calculated, in a supercell of 48 atoms whose images lie 12.1 Å apart. There, at one mean-value k-point, away from Γ, VASP relaxed twelve defect structures with PBEsol, and then, with r²SCAN+rVV10, the best at each charge that the defect held. A relaxation stops, often at its first step in the second functional, once it is predicted to gain under 4 meV more in the first or 8 meV in the second, and that gain is counted. One that runs out of steps may have up to 50 meV left. The size correction (after Kumagai and Oba) uses a static permittivity of 19 to 23 by axis.", "An electron that might trap itself beside it wasn't sought. Only the nearest neighbours are listed, so longer bonds may be left out.", "The remaining notes are on the crystal's structure and ground state.", "Without spin–orbit coupling, a narrow gap in r²SCAN+rVV10 of a compound of Sb, Te, Hg or Tl can be too wide as well as too narrow.", "With spin–orbit coupling a gap in r²SCAN+rVV10 is usually too narrow, so it needn't be nearer the real one than the gap without."], "caution": "Some of these results are doubtful; see the notes after them.", "values": {"host_band_gap_eV": 0.96, "stable_charges": [-1, -2], "further_charges_may_be_stable": true, "transition_levels": [{"charges": "-1/-2", "above_valence_band_eV": null, "below_conduction_band_eV": null}], "formation_energy_with_fermi_level_at_valence_band_top_eV": {"-1": null, "-2": -0.18}, "formation_energy_with_fermi_level_in_mid_gap_eV": -1.14, "growth_for_these_energies": {"favours_the_defect": "most", "chemical_potentials_from_elements_at_0_K_eV": {"Tl": -0.52, "Lu": -4.04}, "in_equilibrium_with": ["solid TlTe from the Materials Project"]}, "opposite_growth": {"chemical_potentials_from_elements_at_0_K_eV": {"Tl": 0.0, "Lu": -1.65}, "in_equilibrium_with": ["elemental Tl", "solid Lu₂Te₃ from the Materials Project"], "adds_to_formation_energy_eV": 1.87}}, "structure": {"cell": {"a": 4.336, "c": 24.289}, "sites": [["Tl", "3a", 0, 0, 0], ["Lu", "3b", 0, 0, 0.5], ["Te", "6c", 0, 0, 0.2369]], "relaxed_in": "r²SCAN+rVV10", "starting_structure": "a calculated one from the Materials Project"}, "ground_state": {"method": "r²SCAN+rVV10", "program": "our DFT code", "energy_above_hull_meV_per_atom": 0, "magnetic_order": "none"}, "notes_on_the_results": {"notes": ["Its formation energy is below zero at every Fermi level, so either the crystal takes up this defect in bulk, or a competing phase that would limit it isn't listed.", "Aligned by the mean electrostatic potential, HSE06's valence-band top lies 0.07 eV below r²SCAN+rVV10's, and its conduction-band bottom 0.16 eV above r²SCAN+rVV10's, whose gap is 0.73 eV with the supercell's settings. These values leave out spin–orbit coupling, which narrows the ground state's gap by 0.14 eV. Unless it is said below, a deep level stays put while those edges move, so its depth changes by that edge's shift.", "The level (−1/−2) isn't settled: at a charge of −1, its hole might trap itself in so polar a crystal, and no distortion that would trap it was calculated. It isn't known whether the defect can turn positive.", "At a charge of −2, it has 6 Te at 3.26 Å, where Lu had 6 Te at 3.03 Å.", "These further numbers aren't settled. With a calculated band mass of 0.21 free-electron masses, a hydrogen-like model would bind the hole at a charge of −1 by roughly 0.028 eV.", "Whether a charge more positive than −1 is stable isn't known, since that turns on an energy that this method can't give.", "These numbers aren't settled, and are only for information. With the Fermi level at the valence-band top, the formation energy came out at −0.21 eV or less at a charge of 0 and −0.20 eV or less at −1. A bound isn't a run's energy, but that of the next charge with a weakly bound carrier added."], "on_the_method": {"known_error": "This sort of defect wasn't checked systematically, but donors' levels deeper than 0.1 eV were 0.4 eV from measured ones on average, and anion vacancies' 0.6 eV; formation energies were 0.5 eV off for Schottky and Frenkel pairs, nearly all in halides, and a like calculation of neutral oxygen vacancies was 0.8 eV off."}}, "run_times": {"this_property": ["Our DFT code, r²SCAN single point, 2 runs (4 atoms): 6 s (81 k-points) and 7 s (338 k-points) on 4 vCPUs.", "Our DFT code, r²SCAN single point with band energies, 2 runs (4 atoms, 196 k-points): 7 s (bands at 14 k-points) and 10 s (bands at 99 k-points) on 4 vCPUs.", "Our DFT code, HSE06 single point with band energies (4 atoms, 108 k-points, bands at 3 k-points): 43 s on 16 vCPUs (Intel Xeon).", "Our DFT code, r²SCAN single point with band energies (4 atoms, 196 k-points, bands at 4 k-points): 11 s on 4 vCPUs (Intel Xeon).", "Our DFT code, r²SCAN DFPT Γ-point phonons, permittivity and Born charges with their ground state (4 atoms, 108 k-points, 256-point k-mesh for the density and further k-points of its own for the field's response): 3.2 min on 4 vCPUs (Intel Xeon).", "pydefect, finite-size charge corrections, 10 runs: 2 s each on 4 vCPUs (AMD EPYC), summing to 20 s.", "Its runs, timed or not, include those on the perfect crystal, and any on an element, but not those behind its hull of competing phases."]}}